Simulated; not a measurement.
{"formula": "V5O12", "space_group": "C2", "property": "spontaneous polarisation and its reversal", "method": {"name": "r²SCAN+U (U = 1 eV on V), with a search for a non-polar structure from which the Berry phase could be followed, at 0 K", "program": "The DFT code, with our own scripts for that search", "known_error": "The error of these figures isn't known, since our tests against measurement counted no such run."}, "notes": ["The remaining notes are on the crystal's structure and ground state.", "r²SCAN+U can choose the wrong magnetic order, or give one to a crystal that really has none.", "A U can give moments to a compound with one d electron that really has none, as it does the metal SrVO₃, and VO₂, whose ions really pair."], "caution": "Some of these results are doubtful; see the notes after them.", "values": {"spontaneous_polarisation_μC_per_cm2": null, "switching_barrier_upper_bound_meV_per_atom": null, "polar_well_depth_upper_bound_meV_per_atom": null, "ideal_switching_field_upper_bound_MV_per_cm": null}, "structure": {"cell": {"a": 10.032, "b": 8.586, "c": 5.86, "beta": 110.25}, "sites": [["V", "2a", 0, 0, 0], ["V", "4c", 0.2001, 0.6615, 0.9807], ["V", "4c", 0.2191, 0.4819, 0.5066], ["O", "4c", 0.0999, 0.9939, 0.3267], ["O", "4c", 0.1244, 0.1659, 0.9512], ["O", "4c", 0.1329, 0.567, 0.6968], ["O", "4c", 0.1332, 0.8423, 0.9565], ["O", "4c", 0.1575, 0.5576, 0.2036], ["O", "4c", 0.1818, 0.302, 0.4836]], "relaxed_in": "r²SCAN+U (U = 1 eV on V)", "starting_structure": "a calculated one from the Alexandria database"}, "ground_state": {"method": "r²SCAN+U", "program": "dft", "energy_above_hull_meV_per_atom": 50, "magnetic_order": "antiferromagnetic"}, "notes_on_the_results": {"notes": ["No polarisation or barrier is given. The reference is a non-polar structure halfway to the reversed crystal, but it came out with no gap, or one under 0.15 eV, which in a magnet may be a failing of the calculation. Each atom is taken straight to a nearby place of its kind in the reversed copy, so routes on which a group turns far, and most on which layers slide, aren't tried.", "Relaxed with its symmetry held, the reference has space group C2/m, and came out 206 meV per atom above the crystal.", "With its own axes and origin, it has a = 12.163 Å, b = 6.524 Å, c = 5.963 Å and beta = 104.85°, with V at 2a (0, 0, 0), V at 4e (0.25, 0.25, 0), V at 4i (0.2063, 0, 0.4654), O at 4f (0.25, 0.25, 0.5), O at 4i (0.0678, 0, 0.3336), O at 4i (0.2429, 0, 0.7969), O at 4i (0.2747, 0, 0.2107) and O at 8j (0.1015, 0.2002, 0.9704).", "The calculations for this reference didn't settle, so no depth is given for the polar well.", "With a U this crystal's electrons have several states, which weren't searched again in the reference. That could therefore lie lower, so its energy, the well's depth and the field aren't given as values. Where a reference slides back into the crystal, it is relaxed again from a symmetric filling of the orbitals, which can leave it tens of meV per atom too high.", "The remaining notes are on the crystal's structure and ground state.", "Another structure of this formula, one from the Materials Project in space group P2_1/c, lies 21 meV per atom below the crystal."]}, "run_times": {"this_property": ["r²SCAN+U relaxation, 7 runs (34 atoms, spin-polarised): from 34 s (20 k-points, 2 steps) to 6.5 min (24 k-points, 19 steps) on 16 vCPUs, summing to 17 min.", "r²SCAN+U single point, 3 runs (34 atoms, spin-polarised): from 94 s (72 k-points) to 2.4 min (210 k-points) on 16 vCPUs (AMD EPYC), summing to 5.5 min.", "Together these used 6.1 vCPU-hours."]}}